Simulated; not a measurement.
{"material": "amorphous SiO₂/largely crystalline HfO₂ with an oxide layer of 50% Ag and 50% V", "family": "dipole layers between amorphous silica and largely crystalline hafnia", "design": {"dopant": "Ag", "codopant": "V", "share": 50}, "added_cations_1e14_per_cm2": {"Ag": 3.63, "V": 3.63}, "method": "Learned potentials made this structure. NEP89 quenched the two films, and PET-MAD relaxed them, and then, with every mass set to 25 u, melted the middle of the stack at 5000 K, held it at 3200 K for 4.5 ps, cooled it to 1400 K in 9 ps and then to 100 K, and relaxed it. r²SCAN at 500 eV (PAW, Γ point, dipole correction) then relaxed it for up to 12 steps, towards 0.12 eV/Å. Atoms tagged 0 stayed where the potentials put them, and those tagged 2 moved as one body. The undoped stacks' and crystalline oxides' values were calculated beforehand in the DFT code, with the same PAW files. A threshold shift is the vacuum step of a blank, which is the same stack with a layer of HfO₂, less this stack's.", "check_against_measurements": "This method missed its check: for six elements, differences between mean shifts were 0.32 V off, where 0.25 was allowed and predicting no change gives 0.44. That supports a large change's direction, and not its size. The other quantities are unchecked. No measured shift was compared for Ag. No measured shift was compared for V.", "limits": "There is no silicon channel, gate metal or fixed charge, and the layer was put at the interface by hand. The potentials have no explicit long-range electrostatics. PET-MAD's energies favour large dipoles more than r²SCAN's do, so it probably exaggerates differences between layers. The slab's free faces can set its gap. The melt's height is fixed by an assumed volume for each oxide, which the added thickness mostly repeats.", "note": "This is one small glass. Its step scatters from glass to glass by 0.6 to 1.2 V, depending on the layer, so only the mean of many is a prediction. A state's shares are as the DFT code divides it among the atoms, and another division would give other shares.", "zero_of_the_shifts": "The blank only adds HfO₂ to HfO₂, which should shift nothing, yet its vacuum step lies 0.26 ± 0.05 V from that of the stack with no layer, for an unknown cause. So the zero of these shifts is unsure by about that much, and those from the blank were mostly more negative than the measured ones.", "threshold_shift_of_all_cells_V": {"mean": -0.588, "standard_error": 0.077, "cells": 123, "mean_from_the_stack_with_no_layer": -0.32}, "r2SCAN": {"vacuum_step_hafnia_less_silica_eV": -0.591, "slab_gap_eV": 1.02, "highest_filled_state_shares": {"O": 0.31, "Si": 0.01, "Hf": 0.03, "Ag": 0.65, "V": 0.0}, "lowest_empty_state_shares": {"O": 0.26, "Si": 0.01, "Hf": 0.02, "Ag": 0.0, "V": 0.71}, "threshold_shift_V": -0.554, "largest_force_left_eV_per_angstrom": 0.109, "dopants": {"Ag": {"effective_coordination_number": 2.68, "oxygen_bond_angstrom": 2.24, "share_of_its_oxygens_on_Si": 0.5, "share_of_its_oxygens_on_Hf": 0.6}, "V": {"effective_coordination_number": 3.97, "oxygen_bond_angstrom": 1.725, "share_of_its_oxygens_on_Si": 0.47, "share_of_its_oxygens_on_Hf": 0.35}}, "Si_O_Si_bridges": 40, "oxygens_on_one_Si": 16, "O_O_bonds": 0}, "structure_from_the_learned_potentials": {"cell_angstrom": [10.5, 10.5, 29.0], "elements": "O O O O O O O O O Si O O Si Si O Si Si Si O O O O O O O Si O O O O O Si O O O O O O O O O O Si Si Si O Si O O O Si O O O Si Si O O Si Si Si O Si O Si Si O O Si O Si Si O Hf O O Hf Hf Hf O O Hf Hf O O O O Hf O O O O Hf Hf Hf Hf Hf O O O O Hf Hf O O O Hf O Hf O O O Hf Hf O O Hf O O Hf O Hf O O O Hf Hf O O O O O O Hf O O O O O O O O O O O Ag O O V V Ag O O O O O V Ag O V O O O Ag", "tags": "01101110110101000101001000100111001000011100110111111101000100000100111121112212122111121122111111222112222212221121222222121221111122122212111111111111111111111111", "positions_angstrom": [[2.528, 2.356, 7.669], [2.773, 8.156, 10.846], [8.572, 9.98, 10.512], [9.384, 2.866, 5.396], [4.026, 1.977, 14.804], [1.79, 4.711, 14.343], [7.579, 8.414, 12.424], [5.701, 1.542, 8.055], [4.062, 1.894, 10.047], [2.156, 8.703, 9.428], [9.777, 0.232, 5.666], [8.619, 5.723, 12.012], [1.121, 2.605, 8.443], [7.219, 9.58, 11.323], [4.651, 5.591, 5.127], [5.046, 5.304, 8.281], [5.757, 1.38, 6.442], [9.682, 9.181, 9.648], [10.267, 6.33, 7.482], [0.157, 3.756, 11.711], [6.161, 8.542, 7.784], [0.676, 4.146, 8.287], [3.526, 8.929, 13.563], [8.3, 8.687, 6.115], [2.06, 7.514, 8.267], [2.782, 2.344, 6.051], [2.675, 0.382, 11.628], [6.246, 7.569, 5.341], [6.214, 5.723, 7.249], [6.768, 0.368, 12.177], [0.755, 9.419, 9.87], [8.614, 6.383, 10.518], [2.756, 3.814, 5.363], [6.211, 10.37, 5.967], [6.65, 2.182, 10.371], [10.495, 1.789, 7.602], [9.468, 9.701, 8.121], [2.093, 6.323, 5.958], [4.251, 1.66, 5.829], [2.99, 10.098, 9.095], [1.449, 1.856, 9.846], [6.039, 9.004, 10.341], [6.706, 8.83, 6.287], [8.045, 3.649, 5.983], [2.786, 0.92, 10.075], [3.26, 4.089, 16.394], [3.29, 5.213, 5.945], [9.571, 7.638, 10.157], [9.776, 3.954, 14.158], [4.823, 6.706, 9.137], [3.226, 5.047, 15.075], [5.412, 4.023, 9.162], [5.609, 2.624, 12.803], [8.691, 0.143, 18.418], [1.117, 7.121, 6.996], [5.169, 3.058, 14.329], [1.428, 1.684, 5.402], [7.371, 4.934, 5.155], [9.78, 4.975, 8.248], [0.617, 3.866, 15.129], [6.162, 5.963, 5.644], [6.855, 2.518, 6.006], [9.676, 9.382, 6.55], [8.59, 4.231, 7.423], [10.389, 1.69, 5.97], [6.052, 7.784, 9.237], [3.717, 4.89, 7.476], [0.492, 8.458, 6.305], [6.809, 1.987, 11.957], [9.212, 5.126, 9.71], [5.426, 2.42, 9.369], [8.657, 7.758, 16.723], [3.499, 9.094, 23.873], [3.46, 4.243, 18.488], [3.512, 2.893, 20.094], [6.438, 3.134, 15.303], [1.75, 2.693, 23.443], [1.751, 7.942, 23.441], [2.885, 1.781, 16.451], [7.002, 6.653, 23.81], [4.638, 8.046, 17.519], [3.499, 5.278, 22.343], [5.25, 7.941, 23.442], [0.041, 2.784, 20.015], [1.762, 0.438, 18.106], [7.004, 5.703, 20.223], [5.152, 5.292, 18.229], [0.004, 0.028, 22.342], [10.002, 8.67, 16.773], [1.201, 2.34, 15.315], [10.498, 3.844, 23.867], [5.249, 9.408, 22.053], [1.762, 1.7, 19.788], [5.167, 1.67, 19.702], [5.232, 6.705, 19.606], [4.181, 8.4, 15.599], [0.092, 4.17, 18.409], [3.632, 8.039, 19.903], [0.001, 6.654, 23.809], [3.502, 1.404, 23.815], [1.751, 4.158, 22.051], [3.491, 9.506, 18.436], [0.157, 9.622, 18.506], [8.752, 9.412, 22.049], [1.752, 1.431, 21.861], [8.754, 6.683, 21.855], [8.75, 2.691, 23.436], [0.001, 9.096, 23.867], [8.664, 1.849, 19.699], [6.997, 3.842, 23.862], [5.247, 1.429, 21.855], [7.001, 1.402, 23.806], [8.69, 6.741, 19.784], [1.819, 6.973, 19.733], [5.25, 6.68, 21.858], [8.22, 2.688, 12.329], [5.248, 2.692, 23.436], [8.75, 4.161, 22.048], [8.756, 1.432, 21.853], [10.5, 5.277, 22.341], [1.753, 6.68, 21.858], [7.0, 0.026, 22.34], [1.731, 2.938, 18.101], [3.5, 3.845, 23.869], [1.795, 8.403, 18.26], [6.999, 5.278, 22.341], [3.5, 0.027, 22.347], [10.305, 5.501, 20.072], [6.826, 2.702, 19.719], [1.817, 5.524, 18.404], [3.534, 5.572, 20.218], [3.49, 0.265, 20.128], [1.753, 9.406, 22.049], [8.752, 7.944, 23.438], [7.47, 8.804, 17.176], [3.5, 6.653, 23.813], [0.001, 1.403, 23.813], [5.248, 4.159, 22.047], [7.056, 0.241, 20.24], [7.001, 9.094, 23.866], [8.699, 6.528, 17.759], [3.366, 6.631, 15.322], [8.88, 3.158, 18.171], [0.147, 0.263, 20.197], [7.222, 6.809, 9.818], [2.19, 2.112, 13.108], [4.442, 4.516, 14.128], [6.969, 8.196, 19.576], [9.318, 4.078, 12.492], [7.564, 8.61, 14.194], [7.637, 1.417, 15.194], [8.359, 7.343, 15.159], [3.385, 10.127, 16.337], [0.964, 9.053, 12.874], [10.292, 8.075, 19.736], [0.122, 4.555, 16.462], [7.075, 9.71, 18.686], [6.865, 3.947, 17.403], [4.295, 2.195, 17.852], [2.49, 9.193, 12.296], [5.967, 8.663, 14.74], [8.326, 10.005, 14.571], [5.553, 10.443, 18.333], [0.366, 9.024, 14.858]]}, "structure_after_r2SCAN": {"cell_angstrom": [10.5, 10.5, 29.0], "elements": "O O O O O O O O O Si O O Si Si O Si Si Si O O O O O O O Si O O O O O Si O O O O O O O O O O Si Si Si O Si O O O Si O O O Si Si O O Si Si Si O Si O Si Si O O Si O Si Si O Hf O O Hf Hf Hf O O Hf Hf O O O O Hf O O O O Hf Hf Hf Hf Hf O O O O Hf Hf O O O Hf O Hf O O O Hf Hf O O Hf O O Hf O Hf O O O Hf Hf O O O O O O Hf O O O O O O O O O O O Ag O O V V Ag O O O O O V Ag O V O O O Ag", "tags": "01101110110101000101001000100111001000011100110111111101000100000100111121112212122111121122111111222112222212221121222222121221111122122212111111111111111111111111", "positions_angstrom": [[2.528, 2.356, 7.669], [2.768, 8.166, 10.851], [8.54, 10.001, 10.506], [9.384, 2.866, 5.396], [3.933, 2.135, 14.817], [1.733, 4.965, 14.35], [7.526, 8.478, 12.445], [5.701, 1.542, 8.055], [4.057, 1.876, 10.047], [2.141, 8.703, 9.437], [9.777, 0.232, 5.666], [8.572, 5.735, 12.003], [1.121, 2.605, 8.443], [7.179, 9.617, 11.318], [4.651, 5.591, 5.127], [5.046, 5.304, 8.281], [5.757, 1.38, 6.442], [9.658, 9.191, 9.657], [10.267, 6.33, 7.482], [0.057, 3.742, 11.719], [6.161, 8.542, 7.784], [0.676, 4.146, 8.287], [3.511, 9.001, 13.573], [8.3, 8.687, 6.115], [2.06, 7.514, 8.267], [2.782, 2.344, 6.051], [2.626, 0.378, 11.632], [6.246, 7.569, 5.341], [6.214, 5.723, 7.249], [6.694, 0.403, 12.164], [0.735, 9.41, 9.878], [8.592, 6.393, 10.513], [2.756, 3.814, 5.363], [6.211, 10.37, 5.967], [6.638, 2.22, 10.388], [10.495, 1.789, 7.602], [9.468, 9.701, 8.121], [2.093, 6.323, 5.958], [4.251, 1.66, 5.829], [2.959, 10.104, 9.091], [1.441, 1.86, 9.845], [6.014, 9.022, 10.329], [6.706, 8.83, 6.287], [8.045, 3.649, 5.983], [2.77, 0.917, 10.084], [3.211, 4.304, 16.39], [3.29, 5.213, 5.945], [9.544, 7.653, 10.174], [9.73, 4.115, 14.163], [4.816, 6.707, 9.128], [3.196, 5.238, 15.055], [5.396, 4.018, 9.153], [5.511, 2.676, 12.789], [8.62, 0.422, 18.414], [1.117, 7.121, 6.996], [5.086, 3.184, 14.306], [1.428, 1.684, 5.402], [7.371, 4.934, 5.155], [9.78, 4.975, 8.248], [0.578, 4.103, 15.132], [6.162, 5.963, 5.644], [6.855, 2.518, 6.006], [9.676, 9.382, 6.55], [8.59, 4.231, 7.423], [10.389, 1.69, 5.97], [6.038, 7.793, 9.24], [3.717, 4.89, 7.476], [0.492, 8.458, 6.305], [6.733, 2.026, 11.983], [9.204, 5.148, 9.7], [5.417, 2.417, 9.374], [8.586, 8.017, 16.752], [3.422, 9.407, 23.883], [3.39, 4.527, 18.49], [3.448, 3.181, 20.095], [6.369, 3.267, 15.261], [1.673, 3.006, 23.453], [1.674, 8.255, 23.451], [2.817, 2.008, 16.512], [6.925, 6.966, 23.82], [4.602, 8.259, 17.596], [3.422, 5.591, 22.352], [5.174, 8.254, 23.452], [-0.019, 3.093, 20.028], [1.713, 0.719, 18.098], [6.924, 6.007, 20.232], [5.076, 5.557, 18.237], [-0.073, 0.341, 22.352], [9.939, 8.925, 16.785], [1.154, 2.575, 15.325], [10.421, 4.157, 23.876], [5.172, 9.721, 22.063], [1.696, 1.995, 19.8], [5.111, 1.95, 19.714], [5.157, 6.992, 19.595], [4.169, 8.593, 15.677], [0.019, 4.45, 18.412], [3.549, 8.324, 19.937], [-0.076, 6.967, 23.819], [3.425, 1.717, 23.825], [1.674, 4.47, 22.061], [3.426, 9.764, 18.48], [0.084, 9.912, 18.512], [8.676, 9.725, 22.059], [1.676, 1.744, 21.871], [8.677, 6.996, 21.865], [8.673, 3.004, 23.446], [-0.076, 9.408, 23.877], [8.603, 2.13, 19.701], [6.921, 4.155, 23.872], [5.17, 1.742, 21.865], [6.925, 1.715, 23.816], [8.614, 7.038, 19.808], [1.733, 7.239, 19.742], [5.173, 6.993, 21.868], [8.137, 2.709, 12.421], [5.172, 3.005, 23.446], [8.673, 4.474, 22.058], [8.679, 1.745, 21.863], [10.423, 5.59, 22.351], [1.676, 6.992, 21.868], [6.924, 0.339, 22.35], [1.662, 3.213, 18.106], [3.424, 4.158, 23.879], [1.72, 8.687, 18.297], [6.923, 5.59, 22.351], [3.424, 0.34, 22.357], [10.25, 5.809, 20.08], [6.763, 2.985, 19.718], [1.75, 5.806, 18.398], [3.453, 5.863, 20.214], [3.416, 0.554, 20.14], [1.676, 9.719, 22.059], [8.675, 8.257, 23.448], [7.403, 9.065, 17.186], [3.423, 6.965, 23.823], [-0.076, 1.716, 23.823], [5.171, 4.472, 22.057], [6.992, 0.533, 20.244], [6.924, 9.406, 23.876], [8.636, 6.788, 17.785], [3.386, 6.814, 15.339], [8.83, 3.405, 18.159], [0.073, 0.569, 20.188], [7.206, 6.814, 9.806], [2.075, 1.972, 13.238], [4.377, 4.651, 14.093], [6.922, 8.492, 19.596], [9.24, 4.105, 12.514], [7.514, 8.793, 14.198], [7.576, 1.566, 15.189], [8.309, 7.563, 15.191], [3.328, 10.307, 16.355], [0.938, 9.016, 12.882], [10.188, 8.387, 19.737], [0.07, 4.805, 16.454], [7.016, 9.994, 18.699], [6.787, 4.22, 17.35], [4.23, 2.447, 17.866], [2.466, 9.188, 12.31], [5.929, 8.892, 14.782], [8.304, 10.188, 14.523], [5.481, 10.703, 18.35], [0.349, 9.049, 14.869]]}, "run_times": ["melt and quench of 2 cells with the learned potential PET-MAD, 64 runs (164 atoms): 2,254 to 5,257 s each on 4 vCPUs (AMD EPYC, Intel Xeon).", "r²SCAN relaxation, 126 runs (164 atoms): 85 to 1,202 s each on 16 vCPUs (AMD EPYC, Intel Xeon).", "HSE06 single point, 4 runs (164 atoms): 884 to 1,703 s each on 16 vCPUs (Intel Xeon)."]}